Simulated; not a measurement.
{"formula": "Li2B4O7", "space_group": "I4_1cd", "property": "relaxed structure and ground state", "method": {"name": "r²SCAN+D4", "program": "dft", "in_general": "The crystal is relaxed with density functional theory in a plane-wave PAW code, using r²SCAN+D4, with spin. That is r²SCAN, a meta-GGA functional, with the D4 correction for dispersion forces. DFT starts from a learned potential's guess (PET-MAD or PET-OMat) where that lies near the starting structure, and from the starting structure too where the guess goes far. A few collinear magnetic orders are tried wherever a moment survives, and the relaxation keeps the starting symmetry unless such an order lowers it. All this is at 0 K, for perfectly ordered crystals, without zero-point energy, spin–orbit coupling or a Hubbard U. D4 adds an attraction between pairs of atoms, whose strength goes by their elements, their numbers of neighbours and their estimated charges, and a term for triples. For many elements the pairs' strength can change abruptly with the number of neighbours, which put steps of up to 40 meV per atom in the energies of their measured crystals as we scaled the cells. Such steps turned up with Be, Na, Mg, K, Ca, Cr, Mn, Fe, Co, Ni, Rb, Sr, Tc, Ru, Pd, In, Sn, Cs, Ba, Eu, Re, Os, Tl and Pb, though seldom with some of them. Smaller ones, of up to about 7 meV per atom, also turned up with some of the other elements, most often Mo and W."}, "values": {"volume_Å3_per_atom": 8.79, "density_g_per_cm3": 2.46, "formation_energy_eV_per_atom": -2.609, "band_gap_eV": 6.75, "least_direct_gap_eV": 6.82, "magnetic_order": "none"}, "structure": {"cell": {"a": 9.408, "c": 10.327}, "sites": [["Li", "16b", 0.1522, 0.168, 0], ["B", "16b", 0.0543, 0.1124, 0.7366], ["B", "16b", 0.088, 0.3319, 0.6056], ["O", "8a", 0, 0, 0.1554], ["O", "16b", 0.0558, 0.3427, 0.0855], ["O", "16b", 0.0662, 0.1792, 0.3105], ["O", "16b", 0.1399, 0.2183, 0.6706]], "relaxed_in": "r²SCAN+D4", "starting_structure": "a measured one from the Crystallography Open Database", "before_relaxation": {"space_group": "I4_1cd", "cell": {"a": 9.479, "c": 10.29}, "sites": [["Li", "16b", 0.1497, 0.1651, 0], ["B", "16b", 0.0537, 0.1125, 0.7316], ["B", "16b", 0.0861, 0.3319, 0.5999], ["O", "8a", 0, 0, 0.1492], ["O", "16b", 0.0568, 0.3438, 0.0803], ["O", "16b", 0.0671, 0.1776, 0.3054], ["O", "16b", 0.1372, 0.2183, 0.6645]]}}, "measured": ["Measured at an unlisted temperature: a = 9.479 Å and c = 10.290 Å (Muradyan et al., Kristallografiya 34, 1400, 1989; COD 1511473). The relaxed volume is 1.1% smaller. In the measured cell, the relaxed fractional coordinates put every atom within 0.06 Å of its measured place."], "notes_on_the_results": {"notes": ["Relaxed Li₂B₄O₇: space group I4_1cd, 52 atoms in the primitive cell, 8.79 Å³ per atom, 2.46 g/cm³", "Neighbours: Li has 5 O (4 at 1.96 to 2.08 and 1 at 2.67 Å) [2 more O at 2.84 Å]. B1 has 4 O (1 at 1.44, 1 at 1.45 and 2 at 1.50 Å). B2 has 3 O (1 at 1.35 and 2 at 1.37 Å). O1 has 2 B at 1.44 Å (109° apart) and 2 Li at 2.67 Å. O2 has 2 B at 1.37 and 1.50 Å (120° apart) and 2 Li at 2.00 and 2.07 Å. O3 and O4 have 2 B at 1.35 to 1.50 Å (116 to 125° apart) and 1 Li at 1.96 to 2.08 Å. The shortest Li–B distance is 2.64 Å and Li–Li 3.09 Å.", "Formation energy: −2.609 eV per atom, from bcc Li (space group Im-3m), α-rhombohedral B (space group R-3m) and O₂ molecules.", "Magnetism: no moments survive from a start with parallel spins.", "Band gap (r²SCAN+D4): 6.75 eV, indirect, from the zone-boundary point k = (0, 0, 1) to Γ. The least direct gap is 6.82 eV, at Γ. Here k is in the reciprocal axes of the conventional cell."]}, "run_times": {"this_calculation": ["The learned potential PET-MAD, first guess at the structure, which DFT may not use (52 atoms): 11 s on 4 vCPUs (Intel Xeon).", "r²SCAN+D4 single point, 2 runs (52 atoms): 23 s (5×5×5 k-mesh) and 32 s (3×3×3 k-mesh, spin-polarised) on 16 vCPUs (Intel Xeon).", "r²SCAN+D4 relaxation (52 atoms, 3×3×3 k-mesh, 7 steps): 49 s on 16 vCPUs (AMD EPYC).", "r²SCAN+D4 single point with band energies, 2 runs (52 atoms, 3×3×3 k-mesh): 13 s (bands at 12 k-points) and 21 s (bands at 37 k-points) on 16 vCPUs (AMD EPYC).", "Together these used 38 vCPU-minutes."]}}